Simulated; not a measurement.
{"formula": "C8H8FNO", "space_group": "Cc", "property": "refractive index and optical absorption", "method": {"name": "r²SCAN+rVV10 by independent particles, moved to HSE06's gap, without excitons, local fields, phonons or spin–orbit coupling", "program": "dft", "known_error": "In our tests on three crystals of molecules or rare-gas atoms the refractive index was 6 to 9% too high, partly because their relaxed cells are denser than the measured ones."}, "notes": ["Local fields, which are strong in a molecule or a molecular ion, would lower the index most along its bonds, and can halve the birefringence, though they hardly changed a carbonate's.", "The onsets rest on HSE06's gap, which is too narrow in such crystals, and leave out excitons, which lower a real edge and so take back much of that error, or reverse it. In our two tests, that gap lay 0.3 and 0.4 eV above the measured edge of absorption.", "Coordinates of k are in the reciprocal axes of the conventional cell.", "The remaining notes are on the crystal's structure and ground state.", "In a crystal of molecules, the gap in r²SCAN+rVV10 was typically 35 to 45% narrower than by G₀W₀ in our tests."], "values": {"refractive_index_at_long_wavelengths": 1.72, "electronic_permittivity": 2.96, "refractive_index_at_589_nm": 1.77, "refractive_index_at_589_nm_by_polarisation": {"at 15° from a": 1.69, "along b": 1.78, "at 11° from c": 1.82}, "birefringence_at_long_wavelengths": 0.126, "birefringence_at_589_nm": 0.129, "abbe_number": 21, "onset_of_direct_absorption_at_1_per_μm_eV": 4.54, "onset_above_band_gap_eV": 0.52, "onset_of_direct_absorption_at_10_per_μm_eV": 4.58, "direct_absorption_at_589_nm_per_μm": 0, "efficiency_of_an_ideal_solar_cell_0.5_μm_thick_by_direct_absorption_percent": 0.0}, "structure": {"cell": {"a": 4.494, "b": 16.937, "c": 9.427, "beta": 94.32}, "sites": [["C", "4a", 0, 0.012, 0], ["C", "4a", 0.07, 0.3821, 0.0729], ["C", "4a", 0.0653, 0.3518, 0.822], ["C", "4a", 0.172, 0.3973, 0.939], ["C", "4a", 0.2113, 0.0678, 0.9356], ["C", "4a", 0.2627, 0.2216, 0.4709], ["C", "4a", 0.3628, 0.1778, 0.5884], ["C", "4a", 0.3599, 0.208, 0.3373], ["H", "4a", 0.1186, 0.1274, 0.9388], ["H", "4a", 0.1516, 0.417, 0.1635], ["H", "4a", 0.1456, 0.3637, 0.7186], ["H", "4a", 0.2524, 0.0527, 0.8265], ["H", "4a", 0.2796, 0.1902, 0.691], ["H", "4a", 0.2752, 0.2429, 0.2468], ["H", "4a", 0.4206, 0.0683, 1.0022], ["H", "4a", 0.4377, 0.4579, 0.8092], ["O", "4a", 0.4386, 0.481, 0.6249], ["N", "4a", 0.3805, 0.4557, 0.9117], ["F", "4a", 0.0607, 0.2797, 0.4866]], "relaxed_in": "r²SCAN+rVV10", "starting_structure": "a measured one from the Crystallography Open Database"}, "ground_state": {"method": "r²SCAN+rVV10", "program": "dft", "energy_above_hull_meV_per_atom": 216, "magnetic_order": "none"}, "notes_on_the_results": {"notes": ["Every transition is moved up by 0.81 eV, which makes the least direct gap 4.54 eV, as in HSE06. The band gap in HSE06 is 4.02 eV, and without phonons nothing is absorbed between the two.", "The transition across r²SCAN+rVV10's least direct gap, at the zone-boundary point k = (0, 1, 0), is weak: its Kane energy 2|p|²/m is 0.65 eV, as a mean over polarisations. That is summed over the 2 transitions within about 0.03 eV of the lowest. The first transition at that point whose mean Kane energy is 1 eV or more lies 0.53 eV higher. But absorption is strong just above that gap, so the transition across the least direct gap doesn't describe the edge.", "Up to 12 eV, the mean ε₂, smoothed by 0.1 eV, has 7 peaks, of which the lowest in energy and the most prominent are 3.5 at 4.8 eV, 4.5 at 5.3 eV, 3.7 at 6.3 eV and 1.3 at 7.8 eV."]}, "run_times": {"this_property": ["HSE06 single point with band energies (38 atoms, 20 k-points, bands at 6 k-points): 33 s on 16 vCPUs (AMD EPYC).", "r²SCAN+rVV10 single point with independent-particle optics (38 atoms, 60 k-points, 147 bands, k·p interpolation between the k-points): 24 s on 16 vCPUs (AMD EPYC).", "r²SCAN+rVV10 single point with independent-particle optics (38 atoms, 60 k-points, 1 k-point for the optics, 57 empty bands): 24 s on 16 vCPUs (AMD EPYC).", "Together these used 22 vCPU-minutes."]}}